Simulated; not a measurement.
{"formula": "SrCu2(BO3)2", "space_group": "I4/mcm", "property": "altermagnetism and spin splitting", "method": {"name": "r²SCAN+U (U = 3 eV on Cu)", "program": "dft", "known_error": "Its classing of a given order agreed with a second analysis for all 137 antiferromagnets in our tests, so it is as sure as the calculated order and structure."}, "notes": ["These values belong to the calculated collinear order, which may well not be the real one, and another order would have others.", "The remaining notes are on the crystal's structure and ground state.", "In our tests on ten oxides and oxychlorides of divalent Cu, the gap in r²SCAN with a U missed measured ones by 0.4 eV on average, and was from 1.0 too narrow to 0.4 too wide.", "r²SCAN+U can choose the wrong magnetic order, or give one to a crystal that really has none."], "caution": "Some of these results are doubtful; see the notes after them.", "values": {"is_altermagnet": false, "largest_spin_moment_within_a_sphere_μB": 0.68, "best_other_order_less_best_altermagnet_meV_per_magnetic_atom": null}, "structure": {"cell": {"a": 9.03, "c": 6.627}, "sites": [["Sr", "4a", 0, 0, 0.25], ["Cu", "8h", 0.1142, 0.6142, 0], ["B", "8h", 0.2954, 0.7954, 0], ["O", "8h", 0.402, 0.902, 0], ["O", "16k", 0.1459, 0.8274, 0]], "relaxed_in": "r²SCAN+U (U = 3 eV on Cu)", "starting_structure": "a measured one from the Crystallography Open Database"}, "ground_state": {"method": "r²SCAN+U", "program": "dft", "energy_above_hull_meV_per_atom": 25, "magnetic_order": "antiferromagnetic"}, "notes_on_the_results": {"notes": ["In the calculated order, spins are opposed in all of the Cu–Cu pairs at 2.92 Å and in half at 3.90 Å. The real crystal's pattern can be another.", "It isn't an altermagnet, since an inversion takes one spin's atoms to the other's, which makes the two spins' bands the same at every k-point. Of the orders that were searched, the best altermagnet lies within 0.5 meV per Cu of it, which is too close to rank. That compares the best order of each sort on the structure and k-points of the search's rougher runs, and so leaves out what each gains by relaxing."]}}